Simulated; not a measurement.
{"formula": "ZnSO4", "space_group": "Pnma", "property": "effective masses", "method": {"name": "r²SCAN without spin–orbit coupling or phonons, as the bare bands' conductivity masses, averaged over each edge's carriers at 300 K", "program": "The DFT code and BoltzTraP2 26.3.1", "known_error": "In our tests against HSE06 with spin–orbit coupling, r²SCAN's mean masses were 8% off for the electrons of 12 semiconductors and 13% off for the holes of nine, which were mostly too light."}, "notes": ["A carrier's mass is the harmonic mean over directions.", "The distance to the next band is the least at one k-point, among the states within 0.1 eV of the edge.", "Coordinates of k are in the reciprocal axes of the conventional cell.", "The remaining notes are on the crystal's structure and ground state.", "The gap in r²SCAN is typically 20 to 30% too narrow, by our tests."], "structure": {"cell": {"a": 8.615, "b": 6.677, "c": 4.763}, "sites": [["Zn", "4a", 0, 0, 0], ["S", "4c", 0.1785, 0.25, 0.4709], ["O", "4c", 0.1261, 0.25, 0.7676], ["O", "4c", 0.353, 0.25, 0.453], ["O", "8d", 0.125, 0.0663, 0.3332]], "relaxed_in": "r²SCAN", "starting_structure": "a measured one from the Crystallography Open Database"}, "values": {"electron_mass_mₑ": 0.48, "electron_masses_by_direction_mₑ": {"along a": 0.44, "along c": 0.47, "along b": 0.52}, "electron_density_of_states_mass_mₑ": 0.47, "effective_density_of_conduction_states_at_300_K_per_cm3": 8.2e+18, "conduction_bottom_at": "Γ", "distance_to_the_next_conduction_band_eV": 1.91, "hole_mass_mₑ": 2.2, "hole_masses_by_direction_mₑ": {"along c": 1.3, "along b": 2.4, "along a": 7.5}, "hole_density_of_states_mass_mₑ": 6.2, "effective_density_of_valence_states_at_300_K_per_cm3": 3.8e+20, "valence_top_at": "zone-boundary point k = (0, 0, 0.5)", "distance_to_the_next_valence_band_eV": 0.0}, "ground_state": {"method": "r²SCAN", "program": "dft", "energy_above_hull_meV_per_atom": 0, "magnetic_order": "none"}, "notes_on_the_results": {"notes": ["Two bands meet at the valence top."]}, "run_times": {"this_property": ["r²SCAN single point with band energies, 5 runs (24 atoms, 36 k-points): from 9 s (bands at 45 k-points) to 28 s (bands at 320 k-points) on 16 vCPUs (AMD EPYC), summing to 91 s.", "r²SCAN single point with band energies, 2 runs (24 atoms, 36 k-points): 5 s (bands at 1 k-point) and 20 s (bands at 27 k-points) on 4 vCPUs.", "BoltzTraP2, band interpolation and Boltzmann transport (24 atoms, 7 bands, 559 irreducible k-points): 13 s on 4 vCPUs (Intel Xeon).", "Together these used 27 vCPU-minutes."]}}